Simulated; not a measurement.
{"formula": "SrMg5Ni2", "space_group": "Immm", "property": "electric field gradients and quadrupole couplings", "method": {"name": "r²SCAN", "program": "our DFT code", "known_error": "In our tests on 74 crystals, 83 quadrupole couplings of various elements lay typically 10% from the measured ones, and within 25% four times in five, though small ones can be far off."}, "notes": ["The gradients are for atoms at rest. Vzz is the tensor's principal value of largest size. A coupling is the size of eQVzz/h, for the isotope's tabulated quadrupole moment Q (Stone, IAEA, INDC(NDS)-0833, 2021). A site's number counts its element's sites in the structure's order.", "The gradient at Ni is less sure than the known error says. In our repeats of gradients over 0.3 × 10²¹ V/m² that passed our other checks, our DFT code's and VASP's sizes differed by over a quarter at 17 of 48 sites of Ni and 12 of 44 of Ir, against 4% of all others."], "caution": "Some of these results are doubtful; see the notes after them.", "values": {"sites": {"Sr": {"Vzz_1e21_V_per_m2": 5.55, "asymmetry": 0.09, "isotope": "87Sr", "quadrupole_coupling_size_MHz": 40.9, "highest_NQR_line_MHz": 6.81}, "Mg1": {"Vzz_1e21_V_per_m2": -2.21, "asymmetry": 0.15, "Vzz_axis": "along c (towards a neighbouring Ni)", "isotope": "25Mg", "quadrupole_coupling_size_MHz": 10.6, "highest_NQR_line_MHz": 3.18}, "Mg2": {"Vzz_1e21_V_per_m2": 1.24, "asymmetry": 0.6, "Vzz_axis": "along c", "isotope": "25Mg", "quadrupole_coupling_size_MHz": 5.94, "highest_NQR_line_MHz": 1.68}, "Ni": {"Vzz_1e21_V_per_m2": 0.44, "asymmetry": 0.31, "isotope": "61Ni", "quadrupole_coupling_size_MHz": 1.72, "highest_NQR_line_MHz": 0.873}}}, "structure": {"cell": {"a": 4.268, "b": 7.972, "c": 10.19}, "sites": [["Sr", "2a", 0, 0, 0], ["Mg", "2d", 0.5, 0, 0.5], ["Mg", "8l", 0, 0.1843, 0.3322], ["Ni", "4j", 0.5, 0, 0.252]], "relaxed_in": "r²SCAN", "starting_structure": "a calculated one from the Alexandria database"}, "ground_state": {"method": "r²SCAN", "program": "our DFT code", "energy_above_hull_meV_per_atom": 81, "magnetic_order": "none"}, "notes_on_the_results": {"notes": ["At Sr and Ni, a coarser mesh of k-points may change the gradient by up to a quarter, or by 0.04 × 10²¹ V/m² where it is small."]}, "run_times": {"this_property": ["Our DFT code, r²SCAN single point with electric field gradients, 2 runs (8 atoms): 13 s (1,152 k-points) and 16 s (2,304 k-points) on 16 vCPUs (AMD EPYC)."]}}